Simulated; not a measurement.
{"formula": "Bi2InO4F", "space_group": "C2/m", "property": "spin–orbit splittings at the band edges", "method": {"name": "r²SCAN with spin–orbit coupling", "program": "dft", "known_error": "In our tests on 11 semiconductors with no atom heavier than tellurium, r²SCAN's split-off energies were typically 5% under the measured ones (in Carrier and Wei, arXiv:cond-mat/0403409), while its gaps are usually too narrow, and its spin splittings have had only one test against measurement (Sakano et al., arXiv:1205.3005)."}, "notes": ["The bands, and so the gap, were made self-consistent with spin–orbit coupling, with no atom moved.", "The crystal has an inversion, which with time reversal keeps every level twofold, so no band's spins are split.", "Coordinates of k are in the reciprocal axes of the conventional cell.", "The remaining notes are on the crystal's structure and ground state.", "With spin–orbit coupling a gap in r²SCAN is usually too narrow, so it needn't be nearer the real one than the gap without."], "values": {"r²SCAN_gap_without_the_coupling_eV": 2.73, "r²SCAN_gap_with_the_coupling_eV": 2.51, "valence_top_at": "near k = (0.63, 0, −0.4)", "conduction_bottom_at": "near k = (0.63, 0, −0.52)", "valence_spin_splitting_meV": 0, "valence_spin_splitting_coefficient_α_eV_Å": 0, "conduction_spin_splitting_meV": 0, "conduction_spin_splitting_coefficient_α_eV_Å": 0}, "structure": {"cell": {"a": 10.642, "b": 3.423, "c": 6.812, "beta": 114.89}, "sites": [["Bi", "4i", 0.1958, 0, 0.7023], ["In", "2a", 0, 0, 0], ["O", "4i", 0.1746, 0, 0.3223], ["O", "4i", 0.377, 0, 0.034], ["F", "2d", 0, 0.5, 0.5]], "relaxed_in": "r²SCAN", "starting_structure": "a calculated one, made by putting other elements into a structure from the Materials Project or the Crystallography Open Database and relaxing it with the learned potential PET-OMat"}, "ground_state": {"method": "r²SCAN", "program": "dft", "energy_above_hull_meV_per_atom": 51, "magnetic_order": "none"}, "notes_on_the_results": {"notes": ["Without the coupling, neither edge is a threefold level that lies clear of the other bands, so no split-off energy is given.", "The remaining notes are on the crystal's structure and ground state.", "Without spin–orbit coupling, a wide gap in r²SCAN of an oxide of Bi is typically within about 10% of the measured edge of absorption."]}, "run_times": {"this_property": ["r²SCAN+SOC single point with band energies (8 atoms, 108 k-points, with a search for the band edges over many further k-points): 9 s on 16 vCPUs (AMD EPYC)."]}}